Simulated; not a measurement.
{"formula": "Ni8AlB2", "space_group": "C2/m", "property": "orbital make-up of the electronic states", "method": {"name": "r²SCAN, with Löwdin's projections of the states", "program": "our DFT code", "known_error": "In our tests on 61 crystals, our DFT code and VASP agreed within 0.05 eV on a centre and 1 point on a share nine times in ten, but another choice of orbitals often changes a share by 10 to 60% of itself, and typically moves a centre by 0.1 eV, or by 0.3 for an early metal's d and 0.7 for a metal's p."}, "notes": ["Our DFT code projects the states on free atoms' orbitals, made orthogonal by Löwdin's method, and our own script averages over energy, so counts and shares are approximate.", "A shell's centre is the mean energy of the middle 80% of its filled states, over all its element's atoms, and its marks are the means around their 10% and 90% points. Its count includes its share of the bonds, so a formally empty shell has one too.", "Energies are from the Fermi level, and states are counted down to −12 eV, or −17 for Al 3p and B 2p. A shell may have gaps between its marks, so its centre is a mean and needn't be a level. Weight in a distant band can pull a mark far out, and the centre too.", "Densities of states are of both spins, and are converged to about 5%, except beside narrow peaks and in dips. Those at the Fermi level are averaged over about 0.1 eV, so beside a steep edge they take in its tail.", "The rest of the states lies in shells that aren't named, such as most elements' outer s, or in no orbital, as between the atoms. Most metals' empty p shells aren't projected on, so their neighbours' counts and shares take in part of that weight."], "values": {"filled_shells": {"Ni 3d": {"electrons_per_atom": 8.8, "centre_eV": -2.0, "lower_mark_eV": -4.1, "upper_mark_eV": -0.5}, "Al 3p": {"electrons_per_atom": 2.5, "centre_eV": -3.91, "lower_mark_eV": -7.1, "upper_mark_eV": -1.6}, "B 2p": {"electrons_per_atom": 2.8, "centre_eV": -4.64, "lower_mark_eV": -6.7, "upper_mark_eV": -1.9}}, "states_at_the_fermi_level_per_eV_per_atom": 0.59, "mean_states_per_eV_per_atom_in_ranges_from_the_fermi_level": {"−1.5 to 0 eV": 1.81, "−0.3 to 0 eV": 1.13, "0 to 0.3 eV": 0.51, "0 to 1.5 eV": 0.38}, "shares_at_the_fermi_level_percent": {"Ni 3d": 82, "B 2p": 5, "Al 3p": 3, "the rest": 10}, "states_at_the_fermi_level_per_eV_per_atom_of_its_element": {"Ni 3d": 0.66, "Al 3p": 0.2, "B 2p": 0.18}}, "structure": {"cell": {"a": 6.303, "b": 9.264, "c": 3.881, "beta": 105.08}, "sites": [["Ni", "4g", 0, 0.2537, 0], ["Ni", "4i", 0.394, 0, 0.201], ["Ni", "8j", 0.1993, 0.1304, 0.5854], ["Al", "2a", 0, 0, 0], ["B", "4h", 0, 0.316, 0.5]], "relaxed_in": "r²SCAN", "starting_structure": "a calculated one from the Alexandria database"}, "ground_state": {"method": "r²SCAN", "program": "our DFT code", "energy_above_hull_meV_per_atom": 100, "magnetic_order": "none"}, "notes_on_the_results": {"notes": ["Within 1.5 eV of the Fermi level the density of states, per eV and atom and averaged over about 0.1 eV, is highest (2.32) at −0.75 eV. Within 1.5 eV of the Fermi level it is lowest (0.26) at the upper end of that range."]}, "run_times": {"this_property": ["Our DFT code, r²SCAN single point with density of states (11 atoms, 490 k-points, 3,042-point k-mesh for the density of states): 1.7 min on 16 vCPUs (Intel Xeon)."]}}